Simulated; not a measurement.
{"formula": "V2Ru3Ge2", "space_group": "R3m", "property": "spin–orbit splittings at the band edges", "method": {"name": "r²SCAN with spin–orbit coupling", "program": "dft", "known_error": "In our tests on 11 semiconductors with no atom heavier than tellurium, r²SCAN's split-off energies were typically 5% under the measured ones (in Carrier and Wei, arXiv:cond-mat/0403409), while its gaps are usually too narrow, and its spin splittings have had only one test against measurement (Sakano et al., arXiv:1205.3005)."}, "notes": ["The bands, and so the gap, were made self-consistent with spin–orbit coupling, with no atom moved.", "The remaining notes are on the crystal's structure and ground state.", "In an intermetallic compound, boride, carbide or silicide of a transition metal, the gap in r²SCAN can be too wide as well as too narrow."], "values": {"r²SCAN_gap_without_the_coupling_eV": 0.06, "r²SCAN_gap_with_the_coupling_eV": 0.0}, "structure": {"cell": {"a": 4.164, "c": 20.219}, "sites": [["V", "3a", 0, 0, 0], ["V", "3a", 0, 0, 0.4894], ["Ru", "3a", 0, 0, 0.1208], ["Ru", "3a", 0, 0, 0.6182], ["Ru", "3a", 0, 0, 0.87], ["Ge", "3a", 0, 0, 0.2539], ["Ge", "3a", 0, 0, 0.7401]], "relaxed_in": "r²SCAN", "starting_structure": "a calculated one from the Open Quantum Materials Database"}, "ground_state": {"method": "r²SCAN", "program": "dft", "energy_above_hull_meV_per_atom": 12, "magnetic_order": "none"}, "notes_on_the_results": {"notes": ["With the coupling any gap is under 0.05 eV in this functional, so there are no band edges to tell of.", "HSE06 with the coupling keeps a gap, of 0.77 eV."]}, "run_times": {"this_property": ["r²SCAN+SOC single point with band energies (7 atoms, 256 k-points, with a search for the band edges over many further k-points): 9 s on 16 vCPUs (AMD EPYC)."]}}